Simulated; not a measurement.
{"formula": "Mg2Au2Al", "space_group": "P4/mbm", "property": "orbital make-up of the electronic states", "method": {"name": "r²SCAN, with Löwdin's projections of the states", "program": "our DFT code", "known_error": "In our tests on 61 crystals, our DFT code and VASP agreed within 0.05 eV on a centre and 1 point on a share nine times in ten, but another choice of orbitals often changes a share by 10 to 60% of itself, and typically moves a centre by 0.1 eV, or by 0.3 for an early metal's d and 0.7 for a metal's p."}, "notes": ["Our DFT code projects the states on free atoms' orbitals, made orthogonal by Löwdin's method, and our own script averages over energy, so counts and shares are approximate.", "A shell's centre is the mean energy of the middle 80% of its filled states, over all its element's atoms, and its marks are the means around their 10% and 90% points. Its count includes its share of the bonds, so a formally empty shell has one too.", "Energies are from the Fermi level, and states are counted down to −12 eV, or −17 for Al 3p. A shell may have gaps between its marks, so its centre is a mean and needn't be a level. Weight in a distant band can pull a mark far out, and the centre too.", "Densities of states are of both spins, and are converged to about 5%, except beside narrow peaks and in dips. Those at the Fermi level are averaged over about 0.1 eV, so beside a steep edge they take in its tail.", "These states are calculated without spin–orbit coupling, which would split Au 5d."], "caution": "Some of these results are doubtful; see the notes after them.", "values": {"filled_shells": {"Au 5d": {"electrons_per_atom": 9.7, "centre_eV": -5.43, "lower_mark_eV": -6.4, "upper_mark_eV": -4.3}, "Al 3p": {"electrons_per_atom": 2.8, "centre_eV": -3.41, "lower_mark_eV": -7.0, "upper_mark_eV": -0.5}}, "states_at_the_fermi_level_per_eV_per_atom": 0.32, "mean_states_per_eV_per_atom_in_ranges_from_the_fermi_level": {"−1.5 to 0 eV": 0.31, "−0.3 to 0 eV": 0.32, "0 to 0.3 eV": 0.31, "0 to 1.5 eV": 0.32}, "shares_at_the_fermi_level_percent": {"Al 3p": 38, "Au 5d": 8, "the rest": 54}, "states_at_the_fermi_level_per_eV_per_atom_of_its_element": {"Au 5d": 0.068, "Al 3p": 0.61}}, "structure": {"cell": {"a": 6.92, "c": 3.878}, "sites": [["Mg", "4g", 0.1576, 0.6576, 0], ["Au", "4h", 0.3516, 0.8516, 0.5], ["Al", "2b", 0, 0, 0.5]], "relaxed_in": "r²SCAN", "starting_structure": "a calculated one from the Alexandria database"}, "ground_state": {"method": "r²SCAN", "program": "our DFT code", "energy_above_hull_meV_per_atom": 93, "magnetic_order": "none"}, "notes_on_the_results": {"notes": ["Within 1.5 eV of the Fermi level the density of states, per eV and atom and averaged over about 0.1 eV, is highest (0.35) at +1.30 eV. Within 1.5 eV of the Fermi level it is lowest (0.29) at −1.40 eV.", "The rest of the states lies in shells that aren't named, such as most elements' outer s, or in no orbital, as between the atoms. At the Fermi level it is so large that the named shells are a poor description. Most metals' empty p shells aren't projected on, so their neighbours' counts and shares take in part of that weight."]}, "run_times": {"this_property": ["Our DFT code, r²SCAN single point with density of states (10 atoms, 225 k-points, 1,700-point k-mesh for the density of states): 14 s on 16 vCPUs (AMD EPYC)."]}}